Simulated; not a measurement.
{"formula": "BaAcAlTe4", "space_group": "P2_1/m", "property": "relaxed structure and formation energy", "method": {"name": "r²SCAN+rVV10", "program": "our DFT code", "known_error": "On compounds with a large volume per atom in our tests, it missed measured formation enthalpies by 0.06 eV per atom and volumes by 1.7% on average."}, "notes": ["A learned potential took the relaxation's first steps, and DFT finished it. No distortion of lower symmetry was looked for, except any that an order of spins or orbitals brings, so the crystal may be unstable against one.", "The values with spin–orbit coupling rest on a further run, with no atom moved. All the others leave it out. In our tests on six compounds, our DFT code and VASP differed by 0.01 eV per atom on average in the coupling's effect on the formation energy.", "The hull is built from a list of measured and predicted phases of these elements, in the same method. Most of those were relaxed by a learned potential and then loosely by DFT, which in a few left the potential's cell as it was.", "A label such as Te1 counts that element's sites, in the structure's order.", "The formation energy is relative to bcc Ba, fcc Al, fcc Ac and trigonal Te.", "Our list of phases has no other structure of this formula, so none was compared.", "Actinium has no stable isotope, so this crystal is radioactive.", "Without spin–orbit coupling, a narrow gap in r²SCAN+rVV10 of a compound of Sb, Te, Hg or Tl can be too wide as well as too narrow.", "With spin–orbit coupling a gap in r²SCAN+rVV10 is usually too narrow, so it needn't be nearer the real one than the gap without."], "structure": {"cell": {"a": 7.527, "b": 7.594, "c": 9.392, "beta": 107.79}, "sites": [["Ba", "2e", 0.2503, 0.25, 0.0624], ["Al", "2e", 0.7753, 0.25, 0.6908], ["Ac", "2e", 0.2332, 0.25, 0.5579], ["Te", "2e", 0.5842, 0.25, 0.4092], ["Te", "2e", 0.5856, 0.25, 0.8788], ["Te", "4f", 0.0105, 0.5102, 0.7438]], "relaxed_in": "r²SCAN+rVV10", "before_relaxation": {"source": "a calculated one from the Alexandria database", "space_group": "P2_1/m", "cell": {"a": 7.597, "b": 7.671, "c": 9.495, "beta": 107.59}, "sites": [["Ba", "2e", 0.2484, 0.25, 0.0616], ["Al", "2e", 0.7735, 0.25, 0.6879], ["Ac", "2e", 0.2341, 0.25, 0.558], ["Te", "2e", 0.5812, 0.25, 0.4085], ["Te", "2e", 0.5834, 0.25, 0.8756], ["Te", "4f", 0.0087, 0.5099, 0.7406]]}}, "values": {"formation_energy_eV_per_atom": -1.497, "energy_above_hull_meV_per_atom": 22, "cohesive_energy_eV_per_atom": 4.33, "band_gap_eV": 1.11, "gap_is_direct": false, "least_direct_gap_eV": 1.42, "density_g_per_cm3": 5.86, "volume_Å3_per_atom": 36.51, "magnetic_order": "none", "formation_energy_with_spin_orbit_eV_per_atom": -1.487, "band_gap_with_spin_orbit_eV": 0.97, "least_direct_gap_with_spin_orbit_eV": 1.39, "dimensions_of_bonding": 3, "is_polar": false, "nearest_neighbours_Å": {"Al–Te": 2.59, "Ac–Te": 3.34, "Ba–Te": 3.45}, "neighbours": {"Ba": "8 Te at 3.45 to 3.98 Å [1 more Te at 4.77 Å]", "Al": "4 Te (1 at 2.59 and 3 at 2.60 Å) [AlTe₄ tetrahedron, angles 99 to 116°]", "Ac": "8 Te (6 at 3.34 to 3.40 and 2 at 4.02 Å) and 2 Al at 3.89 and 4.01 Å [1 more Te at 4.65 Å]", "Te1": "1 Al at 2.60 Å, 3 Ac (1 at 3.34 and 2 at 4.02 Å) and 1 Ba at 3.45 Å", "Te2": "1 Al at 2.59 Å, 1 Ac at 3.35 Å and 3 Ba (1 at 3.46 and 2 at 3.98 Å)", "Te3": "1 Al at 2.60 Å, 2 Ac at 3.40 Å and 2 Ba at 3.56 and 3.58 Å"}, "lowest_mixture_of_other_formulas": [{"formula": "BaAl2Te4", "space_group": "P4/nbm", "share_of_atoms": 0.5, "formation_energy_eV_per_atom": -1.061, "structure_is_from": "the Materials Project"}, {"formula": "Ac2Te3", "space_group": "Pnma", "share_of_atoms": 0.357, "formation_energy_eV_per_atom": -1.921, "structure_is_by_analogy": true}, {"formula": "BaTe", "space_group": "Fm-3m", "share_of_atoms": 0.143, "formation_energy_eV_per_atom": -2.114, "structure_is_from": "the Materials Project"}], "energy_above_that_mixture_meV_per_atom": 22}, "notes_on_the_results": {"notes": ["Through its 8 Te, Ba shares faces with 2 Ac, edges with 4 Ba, 3 Al and 2 Ac, and corners with 2 Ba, 2 Al and 4 Ac. Through its 4 Te, Al shares edges with 3 Ba and 4 Ac, and corners with 2 Ba. Through its 8 Te, Ac shares faces with 2 Ba, edges with 2 Ba, 4 Al and 4 Ac, and corners with 4 Ba and 2 Ac.", "No moments survive from a start with parallel spins.", "The band gap is indirect, from Γ to the zone-boundary point k = (0.5, 0, 0). The least direct gap lies at the zone-boundary point k = (0.5, 0, 0). Here k is in the reciprocal axes of the conventional cell."]}, "run_times": {"relaxation_and_ground_state": ["The learned potential PET-MAD, first guess at the structure, which DFT may not use (14 atoms): 8 s on 4 vCPUs (AMD EPYC).", "Our DFT code, r²SCAN+rVV10 single point (14 atoms, 3×3×3 k-mesh, spin-polarised): 18 s on 16 vCPUs (AMD EPYC).", "Our DFT code, r²SCAN+rVV10 single point (14 atoms, 18 k-points): 51 s on 4 vCPUs (Intel Xeon).", "Our DFT code, r²SCAN+rVV10 relaxation, 2 runs (14 atoms): 1.7 min (72 k-points, 4 steps) and 3.1 min (3×3×3 k-mesh, 10 steps) on 16 vCPUs (Intel Xeon).", "Our DFT code, r²SCAN+rVV10 single point with band energies, 2 runs (14 atoms, 3×3×3 k-mesh): 19 s (bands at 55 k-points) and 25 s (bands at 10 k-points) on 16 vCPUs.", "Our DFT code, r²SCAN+rVV10+SOC single point with band energies, 2 runs (14 atoms, 18 k-points): 68 s (bands at 13 k-points) and 13 min (with a search for the band edges over many further k-points) on 16 vCPUs (AMD EPYC).", "Together these used 5.5 vCPU-hours."]}}